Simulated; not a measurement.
{"formula": "CdInAsS", "space_group": "R3m", "property": "point defect", "of": {"defect": "In vacancy"}, "method": {"name": "r²SCAN+rVV10 supercell at one k-point, searched from several starting structures in PBEsol, corrected for its size, and set against HSE06's band edges", "program": "VASP 6.6.1, with our DFT code for the band edges and the permittivity, and pydefect 0.10.1 for the correction"}, "notes": ["Charges from +1 to −3 were calculated, in a supercell of 48 atoms whose images lie 11.2 Å apart. There, at one mean-value k-point, away from Γ, VASP relaxed 26 defect structures with PBEsol, and then, with r²SCAN+rVV10, the best at each charge that the defect held. A relaxation stops, often at its first step in the second functional, once it is predicted to gain under 4 meV more in the first or 8 meV in the second, and that gain is counted. One that runs out of steps may have up to 50 meV left. The size correction (after Kumagai and Oba) uses a static permittivity of 11.4 to 12.4 by axis."], "caution": "Some of these results are doubtful; see the notes after them.", "structure": {"cell": {"a": 4.232, "c": 20.628}, "sites": [["Cd", "3a", 0, 0, 0], ["In", "3a", 0, 0, 0.4981], ["As", "3a", 0, 0, 0.8733], ["S", "3a", 0, 0, 0.3753]], "relaxed_in": "r²SCAN+rVV10", "starting_structure": "a calculated one, made by putting other elements into a structure from the Materials Project or the Crystallography Open Database and relaxing it with the learned potential PET-OMat"}, "values": {"host_band_gap_eV": 0.91, "stable_charges": [1, -2], "further_charges_may_be_stable": true, "transition_levels": [{"charges": "+1/-2", "above_valence_band_eV": 0.76, "below_conduction_band_eV": 0.15}], "formation_energy_with_fermi_level_at_valence_band_top_eV": {"+1": 1.77, "-1": 3.38, "-2": 4.06, "-3": 5.11}, "formation_energy_with_fermi_level_in_mid_gap_eV": 2.23, "growth_for_these_energies": {"favours_the_defect": "most", "chemical_potentials_from_elements_at_0_K_eV": {"In": -0.72}, "in_equilibrium_with": ["the phases into which the crystal would decompose, in its place", "elemental As", "solid InAs from the Materials Project"]}, "opposite_growth": {"chemical_potentials_from_elements_at_0_K_eV": {"In": 0.0}, "in_equilibrium_with": ["the phases into which the crystal would decompose, in its place", "elemental In"], "adds_to_formation_energy_eV": 0.72}, "unpaired_electrons": {"+1": 0, "-2": 1}, "capture_of_a_carrier": {"charge_before": -2, "captures": "hole", "zero_phonon_line_eV": 0.69, "relaxation_energy_eV": null, "mean_phonon_energy_meV": null, "huang_rhys_factor": null, "classical_barrier_to_nonradiative_capture_eV": null, "emission_peak_if_radiative_eV": null, "emission_width_at_300_K_eV": null}}, "ground_state": {"method": "r²SCAN+rVV10", "program": "our DFT code", "energy_above_hull_meV_per_atom": 20, "magnetic_order": "none"}, "notes_on_the_results": {"notes": ["Aligned by the mean electrostatic potential, HSE06's valence-band top lies 0.19 eV below r²SCAN+rVV10's, and its conduction-band bottom 0.21 eV above r²SCAN+rVV10's, whose gap is 0.52 eV with the supercell's settings. Unless it is said below, a deep level stays put while those edges move, so its depth changes by that edge's shift.", "The level (+1/−2) takes more than one electron at once (negative U), and there the charge 0 lies 0.14 eV higher by a hydrogen-like estimate and −1 lies 0.08 eV higher.", "At a charge of −2, with one unpaired electron and 45% of the atoms' spin on one As, its nearest S (at first 2.53 Å away) moves about 0.1 Å inwards, and its 3 nearest As (at first 2.59 Å away) move by 0.3 to 0.6 Å inwards. At a charge of +1, one As atom nearby moves 2.5 Å, into the empty site, and then has 1 S at 2.32 Å and 2 As at 2.49 Å.", "At a charge of −1 it or the atoms near it can rearrange, but the best such structure that was found misses being stable by 0.08 eV where it comes nearest: one As atom nearby moves 1.8 Å towards the site, and then has 2 As at 2.54 to 2.57 Å and 1 Cd at 2.78 Å.", "These energies put the crystal 20 meV per atom above its competing phases of other formulas, which is within the functional's error, so it is taken as level with them, which narrows the chemical potentials' range or fixes them.", "At a charge of −2 the defect can capture a hole from the valence-band top, which frees 0.69 eV. The energy that the atoms then give to phonons is uncertain, since before they move the captured carrier may lie partly in a band, so it isn't given, and nor is what follows from it. Any error in HSE06's gap passes into these energies. This capture is at the level (−1/−2), 0.69 eV above the valence-band top and 0.23 eV below the conduction-band bottom. That isn't among the levels above, since the state at a charge of −1 misses being stable by 0.08 eV where it comes nearest. In that state, one As atom nearby moves 1.8 Å towards the site, and then has 2 As at 2.54 to 2.57 Å and 1 Cd at 2.78 Å.", "At a charge of −1 or above, the vacancy's holes can bond the anions around it in many ways. So further starting structures brought those anions together, or moved one towards the empty site. The most promising new structures, if any, were also relaxed in r²SCAN+rVV10, and count where it finds them clearly lower. A still lower one isn't ruled out. That near the conduction-band bottom, and at so high a charge, (+1/−2) may not lie in the gap at all, given the error of the correction for the cell's size.", "With the Fermi level at the conduction-band bottom, Cd on In's site and a distant vacancy of Cd together cost 0.6 eV less, so there this vacancy may turn into such a pair. The closed shell at a charge of −3 didn't come out stable, but may be, since in r²SCAN the size correction and the valence-band top's move to HSE06's come to over two thirds of its level's height.", "The size correction reaches 1.9 eV, so the energy at a charge of −3 is less sure. At a charge of +1 it has in effect become As on In's site beside a vacancy of As. No barrier to that change was calculated, so a plain vacancy may persist, with other levels. Only the nearest neighbours are listed, so longer bonds may be left out.", "The remaining notes are on the crystal's structure and ground state.", "At its size, the gap in r²SCAN+rVV10 is typically 20 to 40% too narrow, by our tests, and can be under half the real one."], "on_the_method": {"known_error": "This sort of defect wasn't checked systematically, but donors' levels deeper than 0.1 eV were 0.4 eV from measured ones on average, and anion vacancies' 0.6 eV; formation energies were 0.5 eV off for Schottky and Frenkel pairs, nearly all in halides, and a like calculation of neutral oxygen vacancies was 0.8 eV off."}}, "run_times": {"this_property": ["Our DFT code, r²SCAN single point, 2 runs (4 atoms): 3 s (108 k-points) and 4 s (392 k-points) on 4 vCPUs.", "Our DFT code, r²SCAN single point with band energies, 4 runs (4 atoms, 242 k-points): from 5 s (bands at 19 k-points) to 9 s (bands at 150 k-points) on 4 vCPUs (Intel Xeon), summing to 28 s.", "Our DFT code, HSE06 single point with band energies (4 atoms, 196 k-points, bands at 1 k-point): 35 s on 16 vCPUs (AMD EPYC).", "Our DFT code, r²SCAN single point with band energies (4 atoms, 196 k-points, bands at 4 k-points): 7 s on 4 vCPUs (AMD EPYC).", "Our DFT code, r²SCAN DFPT Γ-point phonons, permittivity and Born charges with their ground state (4 atoms, 392 k-points, further k-points of its own for the field's response): 40 s on 16 vCPUs (AMD EPYC).", "pydefect, finite-size charge corrections, 31 runs: 2 to 3 s each on 4 vCPUs (AMD EPYC), summing to 71 s.", "Its runs, timed or not, include those on the perfect crystal, and any on an element, but not those behind its hull of competing phases."]}}